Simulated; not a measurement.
{"formula": "Er2Ni3B6", "space_group": "Cmmm", "property": "electric field gradients and quadrupole couplings", "method": {"name": "r²SCAN", "program": "our DFT code", "known_error": "In our tests on 74 crystals, none a known magnet or with a U, 83 quadrupole couplings lay typically 10% from the measured ones, but small ones can be far off, and in four salts with nearly degenerate d orbitals Fe's Mössbauer splittings were mostly 1.6 to 3 times too large."}, "notes": ["The gradients are for atoms at rest. Vzz is the tensor's principal value of largest size. A coupling is the size of eQVzz/h, for the isotope's tabulated quadrupole moment Q (Stone, IAEA, INDC(NDS)-0833, 2021). A site's number counts its element's sites in the structure's order.", "The gradients are those of the magnetic state, whose order, uneven filling of the orbitals or slight distortion can give a site a gradient or an asymmetry that the structure's symmetry forbids. Where it makes a site's atoms differ, the largest is given. An NQR line leaves out the hyperfine field of that order, which would split it.", "In our tests on five metals of lanthanides with 4f in the core, each relaxed in both codes, our DFT code's and VASP's gradients at atoms other than the lanthanide and Pt differed by up to a quarter, and small ones and their asymmetries by more.", "Any hyperfine field from the 4f moments of Er is left out.", "The remaining notes are on the crystal's structure and ground state.", "Er is calculated as trivalent, with its 4f electrons held in the core, so their moment and levels are left out. Its PAW file is pslibrary's, regenerated with an added f projector that was set by agreement with VASP."], "caution": "Some of these results are doubtful; see the notes after them.", "structure": {"cell": {"a": 7.652, "b": 8.588, "c": 3.433}, "sites": [["Er", "4i", 0, 0.2246, 0], ["Ni", "2c", 0.5, 0, 0.5], ["Ni", "4g", 0.2735, 0, 0], ["B", "4h", 0.1128, 0, 0.5], ["B", "8q", 0.2339, 0.3504, 0.5]], "relaxed_in": "r²SCAN", "starting_structure": "a calculated one from the Materials Project"}, "values": {"sites": {"Er": {"Vzz_1e21_V_per_m2": null}, "Ni1": {"Vzz_1e21_V_per_m2": 0.48, "asymmetry": 0.76, "isotope": "61Ni", "quadrupole_coupling_size_MHz": 1.9, "highest_NQR_line_MHz": 1.03}, "Ni2": {"Vzz_1e21_V_per_m2": -1.97, "asymmetry": 0.99, "isotope": "61Ni", "quadrupole_coupling_size_MHz": 7.7, "highest_NQR_line_MHz": 4.43}, "B1": {"Vzz_1e21_V_per_m2": 0.78, "asymmetry": 0.66, "Vzz_axis": "along c", "isotope": "11B", "quadrupole_coupling_size_MHz": 0.766, "highest_NQR_line_MHz": 0.41}, "B2": {"Vzz_1e21_V_per_m2": -0.81, "asymmetry": 0.25, "Vzz_axis": "at 19° to its shortest bond (to B)", "isotope": "11B", "quadrupole_coupling_size_MHz": 0.799, "highest_NQR_line_MHz": 0.404}}}, "ground_state": {"method": "r²SCAN", "program": "our DFT code", "energy_above_hull_meV_per_atom": 0, "magnetic_order_without_4f_moments": "ferromagnetic"}, "notes_on_the_results": {"notes": ["In 10²¹ V/m², Vzz comes out as +6.9 (asymmetry 0.91) at Er. That isn't given as a value, since the 4f electrons are frozen as a round shell, which leaves out their own gradient.", "By Löwdin's projections, B1's p orbital along the axis of Vzz holds 0.90 electrons, and the two across it 0.89 each on average; B2's p orbital along the axis of Vzz holds 0.89 electrons, and the two across it 0.90 each on average. These counts move charge from anions to cations, so they compare only between sites with like neighbours, and to about 0.03 electron. In our tests an imbalance of under 0.2 electron followed the gradient poorly.", "The gradient at Ni1 and Ni2 is less sure than the known error says. In our repeats of gradients over 0.3 × 10²¹ V/m² that passed our other checks, our DFT code's and VASP's sizes differed by over a quarter at 17 of 48 sites of Ni and 12 of 44 of Ir, against 4% of all others.", "At Ni1 and Ni2, a coarser mesh of k-points may change the gradient by up to a quarter, or by 0.04 × 10²¹ V/m² where it is small.", "Where the asymmetry is near 1, Vzz's sign and axis say little.", "The remaining notes are on the crystal's structure and ground state.", "DFT often gives a metal weak moments, outside its 4f shells, that the real one lacks, so this one's may not be real."]}, "run_times": {"this_property": ["Our DFT code, r²SCAN single point with electric field gradients, 2 runs (11 atoms, spin-polarised): 39 s (784 k-points) and 70 s (1,620 k-points) on 16 vCPUs (AMD EPYC).", "Our DFT code, r²SCAN single point (11 atoms, 768 k-points, spin-polarised): 41 s on 16 vCPUs (AMD EPYC).", "Together these used 40 vCPU-minutes."]}}